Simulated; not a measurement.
{"formula": "NdP3O9", "space_group": "C222_1", "property": "quasiparticle band gap", "method": {"name": "G₀W₀ from r²SCAN, without phonons or spin–orbit coupling", "program": "our DFT code", "known_error": "In our tests on five crystals with 4f electrons in the core, to which it gave 4 to 7 eV, G₀W₀ from r²SCAN lay 0.4 to 2.2 eV above the measured gap, mostly an edge of absorption, which real 4f levels can lower."}, "notes": ["The 4f electrons of Nd are held in the core, so this is the gap between the other bands, and any 4f level inside it is missed. There is no harder PAW file with that core, so every run has the usual one for Nd.", "Excitons absorb light below this gap: by some tens of meV in a covalent semiconductor, by up to several tenths of an eV in an oxide, and by 1 to 4 eV where molecular ions or separate groups, such as NO₂⁻ or VO₄³⁻, hold them.", "Our DFT code gives the quasiparticle levels, and our own scripts extrapolate them in plane waves and k-points and interpolate them onto a denser mesh of k-points.", "Coordinates of k are in the reciprocal axes of the conventional cell.", "The remaining notes are on the crystal's structure and ground state.", "Nd is calculated as trivalent, with its 4f electrons held in the core, so their moment and levels are left out. Its PAW file is pslibrary's, regenerated with an added f projector that was set by agreement with VASP."], "caution": "Some of these results are doubtful; see the notes after them.", "structure": {"cell": {"a": 8.556, "b": 11.214, "c": 7.319}, "sites": [["Nd", "4a", 0.1235, 0, 0], ["P", "4a", 0.7485, 0, 0], ["P", "8c", 0.01, 0.3254, 0.4535], ["O", "4b", 0, 0.3763, 0.25], ["O", "8c", 0.0202, 0.1957, 0.0404], ["O", "8c", 0.1384, 0.3911, 0.9564], ["O", "8c", 0.1531, 0.02, 0.6677], ["O", "8c", 0.1546, 0.3732, 0.5374]], "relaxed_in": "r²SCAN", "starting_structure": "a measured one from the Crystallography Open Database"}, "values": {"band_gap_eV": 9.08, "gap_type": "direct, or nearly so", "valence_top_at": "Γ", "conduction_bottom_at": "Γ", "least_direct_gap_eV": 9.08, "numerical_error_eV": 0.1, "quasiparticle_weight_at_valence_top": 0.81, "quasiparticle_weight_at_conduction_bottom": 0.87, "gap_between_the_same_states_in_r²SCAN_eV": 6.31, "gap_between_the_same_states_with_bare_exchange_eV": 16.1}, "ground_state": {"method": "r²SCAN", "program": "our DFT code", "energy_above_hull_meV_per_atom": 0, "band_gap_eV": 6.31, "magnetic_order_without_4f_moments": "none"}, "notes_on_the_results": {"notes": ["Other k-points, in another valley or along a flat band, lie so near an edge in energy that whether the gap is direct is too close to tell. Taken at face value, the valence band is about as high at the zone-boundary point k = (0, 0, 0.5) as at Γ.", "On 27 k-points, with the screening and the empty bands cut off at 100 eV, G₀W₀'s gap is an unconverged 8.46 eV. Extrapolating the mesh, from 8 and 27 points, changes that by −0.01 eV. Extrapolating the basis, by runs with harder PAW files and cutoffs of up to 260 eV on a coarser mesh, and by a remainder that is fitted to higher cutoffs in small cells, changes it by +0.62 eV. The numerical error is about ±0.10 eV, mostly from the basis.", "Leaving out phonons usually makes so wide a gap wider than the real one, but G₀W₀ itself can fall short here, and the two errors then partly cancel: against measured gaps with the phonons' narrowing removed, G₀W₀ from r²SCAN was 0.3 eV too narrow in MgO and 0.9 in LiF.", "The remaining notes are on the crystal's structure and ground state.", "Learned potentials relaxed some other structures of this formula and put them higher, and DFT didn't calculate them, so one may still be lower."]}, "run_times": {"this_property": ["Our DFT code, G₀W₀@r²SCAN quasiparticle energies with their ground state, 4 runs (26 atoms): from 24 s (2 k-points, 877 bands, 100 eV screening cutoff) to 1.9 min (2 k-points, 1,770 bands, 165 eV screening cutoff) on 4 vCPUs (Intel Xeon), summing to 4.9 min.", "Our DFT code, G₀W₀@r²SCAN quasiparticle energies with their ground state, 2 runs (26 atoms): 66 s (2 k-points, 3,422 bands, 260 eV screening cutoff) and 1.9 min (3×3×3 k-mesh, 877 bands, 100 eV screening cutoff) on 16 vCPUs (Intel Xeon).", "Our DFT code, r²SCAN single point with band energies (26 atoms, 32 k-points, bands at 7 k-points): 26 s on 4 vCPUs (Intel Xeon).", "Together these used 69 vCPU-minutes."]}}